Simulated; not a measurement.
{"material": "amorphous Sb₃₂Ag₅Se₆₃", "nominal_atomic_percent": {"Ag": 5.0, "Sb": 32.0, "Se": 63.0}, "how_its_cells_were_made": "The learned potential PET-MAD-S 1.6 cooled 6 melts of about 100 atoms (starting temperature 1100 to 1300 K) at 8.7 to 9.9 K/ps, under 1 GPa and with its pressure corrected to DFT's, to 45% of their starting temperature, and then to 300 K in a few ps. VASP, in r²SCAN+rVV10 without spin, then relaxed each glass's atoms and volume at 0 K. The melts were cooled under a load, which was chosen to bring six trial glasses near their measured densities. So fast a quench leaves more disorder than a real glass has, and the composition may really crystallise or unmix.", "cell": "Number 1 of 6. One cell's values scatter about the glass's.", "atoms_in_the_cell": {"Ag": 5, "Sb": 31, "Se": 61}, "structure": {"method": "A learned potential's quench, last relaxed in r²SCAN+rVV10 by our DFT code.", "cubic_cell_side_angstrom": 14.227, "positions_angstrom": {"Ag": [[11.61, 12.99, 2.03], [3.62, 7.24, 5.62], [4.1, 3.48, 11.1], [2.57, 11.41, 1.4], [3.21, 3.76, 1.57]], "Sb": [[0.94, 5.28, 13.1], [8.79, 3.96, 4.17], [0.75, 0.64, 2.0], [10.02, 6.27, 12.46], [3.92, 7.61, 12.02], [12.22, 13.76, 11.32], [12.11, 2.67, 2.04], [2.38, 12.75, 5.67], [0.64, 5.14, 4.04], [11.79, 6.54, 1.75], [5.42, 11.05, 7.01], [3.39, 11.97, 12.03], [9.29, 7.53, 6.84], [5.51, 0.97, 14.08], [13.3, 5.6, 9.99], [11.61, 9.61, 10.31], [6.16, 4.45, 1.63], [5.89, 14.19, 5.01], [2.81, 0.9, 9.19], [10.69, 9.65, 2.47], [13.94, 10.47, 13.37], [7.57, 5.2, 9.78], [9.64, 1.83, 13.48], [13.78, 11.84, 8.02], [6.91, 9.34, 4.29], [13.07, 2.16, 8.61], [10.36, 0.46, 5.97], [7.63, 9.61, 11.45], [8.52, 11.59, 0.11], [3.22, 7.14, 1.68], [0.75, 9.23, 4.5]], "Se": [[11.83, 4.86, 13.93], [8.76, 7.77, 10.08], [10.98, 11.35, 5.35], [12.69, 7.63, 8.4], [4.94, 12.97, 1.34], [11.53, 12.98, 8.88], [6.33, 8.12, 13.04], [10.19, 4.55, 10.53], [9.29, 8.98, 0.4], [4.94, 3.66, 7.5], [9.82, 0.45, 11.29], [1.38, 6.61, 10.76], [5.36, 6.71, 9.32], [14.14, 10.17, 10.02], [11.63, 5.0, 3.77], [3.64, 5.18, 8.81], [11.72, 6.59, 6.47], [1.11, 12.48, 3.46], [6.16, 2.86, 9.37], [8.27, 5.19, 7.21], [0.78, 0.84, 7.47], [12.2, 7.82, 12.11], [5.71, 10.71, 10.06], [9.18, 11.84, 2.62], [5.61, 13.93, 7.51], [0.13, 7.0, 2.22], [11.59, 11.5, 12.5], [11.62, 2.64, 6.52], [9.58, 1.47, 3.68], [8.88, 7.6, 4.23], [7.2, 2.59, 12.27], [6.2, 3.47, 4.03], [7.94, 0.28, 0.6], [0.06, 3.09, 11.82], [12.04, 0.55, 0.25], [0.39, 3.38, 1.32], [12.45, 10.01, 6.6], [8.79, 4.5, 1.63], [3.22, 5.19, 3.82], [2.72, 9.0, 13.86], [4.6, 11.87, 4.53], [3.59, 1.28, 4.89], [3.7, 9.43, 10.04], [6.93, 4.92, 12.56], [3.33, 1.29, 2.54], [5.76, 8.3, 6.36], [3.1, 9.29, 3.18], [5.94, 11.06, 0.31], [5.86, 7.03, 1.92], [2.04, 1.79, 11.66], [3.44, 4.74, 13.39], [1.96, 10.3, 6.59], [1.02, 7.05, 5.91], [2.37, 12.62, 9.68], [4.89, 14.17, 11.77], [13.61, 1.56, 3.99], [12.29, 13.35, 4.72], [1.22, 12.65, 13.52], [13.11, 10.69, 1.61], [0.19, 4.28, 8.03], [7.82, 11.11, 6.08]]}}, "density": {"method": "The volume that VASP's r²SCAN+rVV10 gave after the learned potential's quench.", "known_error": "It was about 4% under the measured density in 32 chalcogenide glasses and films.", "g_per_cm3": 5.26}, "thermal_conductivity": {"method": "Calculated by the harmonic theory of Allen and Feldman, in r²SCAN+rVV10 without spin, by our plane-wave PAW DFT code. That relaxed the cell's atoms again at its volume, to 0.003 eV/Å, and found its force constants by perturbation theory, at 420 eV and Γ. They were interpolated to 4×4×4 wavevectors. The long-ranged forces of the Born charges are left out in this cell, where the filled and empty levels at that k-point, which may be a defect's, lie within 0.5 eV, and the levels there are smeared by 0.05 eV. A mode's diffusivity sums its couplings to the others by the heat flux, and we gave that sum's delta function a Gaussian's standard deviation of 0.34 meV, which is four spacings of the lower half of the modes. The modes have Bose–Einstein statistics, and the structure is frozen at every temperature. Anharmonicity, the long free paths of sound waves, any electrons' heat and a film's interfaces are left out.", "known_error": "It usually reads low, and it failed its check on changes. For about 35 chalcogenide glasses and films at room temperature, it gave a median of about 0.75 of the measured value, and 0.6 to 1.15 for eight in ten. Most bulk selenides read about 0.7, as did Ge₂Sb₂Te₅, the best-measured film, while one laboratory's films and two Te-rich glasses mostly read high. It followed the changes among bulk Ge–Ga–Se glasses, but among like tellurides it did worse than assuming none. Other temperatures are unchecked, and many such glasses soften or crystallise below 600 K.", "at_300_k_w_per_m_k": 0.171, "along_x_y_and_z_at_300_k_w_per_m_k": [0.178, 0.176, 0.158], "by_temperature_w_per_m_k": {"100 K": 0.155, "150 K": 0.164, "200 K": 0.168, "250 K": 0.17, "300 K": 0.171, "400 K": 0.172, "500 K": 0.172, "600 K": 0.172}}, "run_times": ["r²SCAN+rVV10 relaxation, perturbation theory and Allen–Feldman sums in our DFT code (97 atoms): 3,655 s on 16 vCPUs (AMD EPYC)."]}